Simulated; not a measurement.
{"formula": "SrCaMgSbAs", "space_group": "Cmc2_1", "property": "dielectric response", "method": {"name": "r²SCAN perturbation theory for the field, and r²SCAN+rVV10 finite displacements for the vibrations, at 0 K", "program": "dft", "known_error": "In our tests against measurements, in r²SCAN, electronic permittivities of main-group and closed-shell compounds were typically 4% too high (65 crystals), and static ones under 20 were 4% off (85, mostly measured at room temperature)."}, "notes": ["In our tests on crystals that have gaps under 1.5 eV and no Pb or Bi, the electronic permittivity was up to 40% off.", "The indices and the reflectance, at normal incidence, hold well below the gap and above the vibrations, and the polarisability is by Clausius and Mossotti's relation. A single permittivity is a mean over directions, and the single index and the reflectance follow from the mean electronic permittivity. The principal indices are listed lowest first, and the birefringence is their spread.", "Tensors have x along a and y in the plane of a and b, and a Born tensor is that of the atom at its site's listed position, with a row for each direction of the field.", "The listed frequencies are harmonic, at Γ and transverse, with each degenerate set given once. Stability away from Γ wasn't calculated.", "The static permittivity is for a cell that keeps its shape, so it leaves out any part from a piezoelectric strain.", "The values leave out spin–orbit coupling.", "The remaining notes are on the crystal's structure and ground state.", "Without spin–orbit coupling, a narrow gap in r²SCAN+rVV10 of a compound of Sb, Te, Hg or Tl can be too wide as well as too narrow."], "caution": "Some of these results are doubtful; see the notes after them.", "structure": {"cell": {"a": 4.539, "b": 17.746, "c": 7.073}, "sites": [["Sr", "4a", 0, 0.1913, 0], ["Ca", "4a", 0, 0.0207, 0.2808], ["Mg", "4a", 0, 0.4074, 0.1216], ["Sb", "4a", 0, 0.1713, 0.5107], ["As", "4a", 0, 0.4444, 0.4954]], "relaxed_in": "r²SCAN+rVV10", "starting_structure": "a calculated one from the Open Quantum Materials Database"}, "values": {"static_permittivity": 15.7, "electronic_permittivity": 8.32, "ionic_permittivity": 7.41, "refractive_index": 2.88, "principal_refractive_indices": [2.85, 2.898, 2.907], "birefringence": 0.057, "reflectance_below_the_gap": 0.235, "electronic_polarisability_Å3_per_formula_unit": 24.1, "static_permittivity_tensor": [[15.5, 0, 0], [0, 15.5, 0], [0, 0, 16.1]], "electronic_permittivity_tensor": [[8.45, 0, 0], [0, 8.4, 0], [0, 0, 8.12]], "born_charges_e": [{"site": "Sr", "mean": 2.48, "tensor": [[2.27, 0, 0], [0, 2.94, 0.12], [0, 0.24, 2.21]]}, {"site": "Ca", "mean": 2.08, "tensor": [[2.45, 0, 0], [0, 1.74, 0.25], [0, 0.19, 2.04]]}, {"site": "Mg", "mean": 1.59, "tensor": [[1.73, 0, 0], [0, 1.49, 0.19], [0, -0.03, 1.55]]}, {"site": "Sb", "mean": -2.95, "tensor": [[-2.9, 0, 0], [0, -3.23, 0.08], [0, -0.04, -2.72]]}, {"site": "As", "mean": -3.19, "tensor": [[-3.55, 0, 0], [0, -2.94, -0.29], [0, -0.21, -3.09]]}], "infrared_active_frequencies_cm-1": [72, 82, 85, 88, 98, 100, 116, 122, 125, 131, 137, 154, 164, 168, 173, 181, 196, 202, 257, 270, 277, 294], "permittivity_that_each_adds": [0.06, 0.0, 1.21, 0.57, 0.1, 0.03, 0.04, 0.15, 1.38, 0.43, 0.01, 0.0, 0.04, 0.73, 1.59, 0.03, 0.4, 0.28, 0.03, 0.15, 0.04, 0.15], "other_optical_frequencies_cm-1": [73, 100, 125, 152, 293], "highest_polar_longitudinal_frequency_cm-1": 305}, "ground_state": {"method": "r²SCAN+rVV10", "program": "dft", "energy_above_hull_meV_per_atom": 0, "magnetic_order": "none"}, "notes_on_the_results": {"notes": ["The least direct gap is only 1.32 eV in r²SCAN+rVV10, whose gaps are usually too narrow, so the electronic permittivity and the figures that grow with it may be too large. In our tests r²SCAN's ε∞ was 7% above measurement in GaAs, but 29% in Cu₂O, whose band edge has d states.", "Of the 7.41 that the ions add to the mean permittivity, 1.59 comes from the vibration at 173 cm⁻¹ (kinetic energy 66% Ca and 29% As), 1.38 from that at 125 cm⁻¹ (54% Sr and 42% As) and 1.21 from that at 85 cm⁻¹ (68% Sr and 17% Sb). The polar vibrations' mean frequency, weighted by what each adds and taken over inverse squares, is 123 cm⁻¹.", "The lowest optical vibration's kinetic energy is 66% Sb and 29% Sr, and the highest one's 88% Mg."]}, "run_times": {"this_property": ["r²SCAN+rVV10 finite-difference Γ-point phonons with their ground state (10 atoms, 120 k-points): 89 s on 16 vCPUs (AMD EPYC).", "r²SCAN DFPT permittivity and Born charges with their ground state (10 atoms, 120 k-points, 360-point k-mesh for the density and further k-points of its own for the field's response): 71 s on 16 vCPUs (AMD EPYC).", "Together these used 43 vCPU-minutes."]}}